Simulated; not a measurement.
{"formula": "AgMg2AlTe4", "space_group": "I-42m", "property": "point defect", "of": {"defect": "Al vacancy"}, "method": {"name": "r²SCAN+rVV10 supercell at one k-point, searched from several starting structures in PBEsol, corrected for its size, and set against HSE06's band edges", "program": "VASP 6.6.1, with our DFT code for the band edges and the permittivity, and pydefect 0.10.1 for the correction", "known_error": "This sort of defect wasn't checked systematically, but donors' levels deeper than 0.1 eV were 0.4 eV from measured ones on average, and anion vacancies' 0.6 eV, and localised holes were up to 0.8 eV too deep; formation energies were 0.5 eV off for Schottky and Frenkel pairs, nearly all in halides, and a like calculation of neutral oxygen vacancies was 0.8 eV off."}, "notes": ["Charges from +3 to −3 were calculated, in a supercell of 48 atoms whose images lie 11.9 Å apart. There, at one mean-value k-point, away from Γ, VASP relaxed 40 defect structures with PBEsol, and then, with r²SCAN+rVV10, the best at each charge that the defect held. A relaxation stops, often at its first step in the second functional, once it is predicted to gain under 4 meV more in the first or 8 meV in the second, and that gain is counted. One that runs out of steps may have up to 50 meV left. The size correction (after Kumagai and Oba) uses a static permittivity of 8.0 to 8.1 by axis.", "The remaining notes are on the crystal's structure and ground state.", "r²SCAN+rVV10 puts Cu's and Ag's filled d levels too high, so such a compound's gap is typically 0.6 to 1.1 eV too narrow, and can close.", "With spin–orbit coupling a gap in r²SCAN+rVV10 is usually too narrow, so it needn't be nearer the real one than the gap without."], "caution": "Some of these results are doubtful; see the notes after them.", "structure": {"cell": {"a": 6.402, "c": 12.414}, "sites": [["Ag", "2a", 0, 0, 0], ["Mg", "4d", 0, 0.5, 0.25], ["Al", "2b", 0, 0, 0.5], ["Te", "8i", 0.2378, 0.2378, 0.3794]], "relaxed_in": "r²SCAN+rVV10", "starting_structure": "a calculated one from the Alexandria database"}, "values": {"host_band_gap_eV": 2.68, "stable_charges": null, "transition_levels": [{"charges": "+2/+1", "above_valence_band_eV": null, "below_conduction_band_eV": null}, {"charges": "+1/0", "above_valence_band_eV": null, "below_conduction_band_eV": null}, {"charges": "0/-1", "above_valence_band_eV": 1.05, "below_conduction_band_eV": 1.62}, {"charges": "-1/-2", "above_valence_band_eV": null, "below_conduction_band_eV": null}, {"charges": "-2/-3", "above_valence_band_eV": 1.94, "below_conduction_band_eV": 0.73}], "formation_energy_with_fermi_level_at_valence_band_top_eV": {"+3": 1.84, "+2": 1.84, "+1": null, "0": 2.32, "-1": 3.38, "-2": 4.62, "-3": 6.56}, "formation_energy_with_fermi_level_in_mid_gap_eV": 1.95, "growth_for_these_energies": {"favours_the_defect": "most", "chemical_potentials_from_elements_at_0_K_eV": {"Al": -1.34}, "in_equilibrium_with": ["the phases into which the crystal would decompose, in its place", "solid MgTe from the Materials Project", "solid AgAlTe₂ from the Materials Project", "solid Ag₂Te from the Materials Project", "solid MgTe₂ from the Materials Project"]}, "opposite_growth": {"chemical_potentials_from_elements_at_0_K_eV": {"Al": -0.75}, "in_equilibrium_with": ["the phases into which the crystal would decompose, in its place", "elemental Ag", "solid MgTe from the Materials Project", "solid AgAlTe₂ from the Materials Project", "solid MgAl₂Te₄ (structure by analogy)"], "adds_to_formation_energy_eV": 0.59}, "unpaired_electrons": {"+2": 1, "+1": 0, "0": 1, "-1": 2, "-2": 1, "-3": 0}, "capture_of_a_carrier": {"charge_before": 0, "captures": "electron", "zero_phonon_line_eV": 1.62, "relaxation_energy_eV": 1.15, "mean_phonon_energy_meV": 15, "huang_rhys_factor": 76.4, "classical_barrier_to_nonradiative_capture_eV": 0.05, "emission_peak_if_radiative_eV": null, "emission_width_at_300_K_eV": null}}, "ground_state": {"method": "r²SCAN+rVV10", "program": "our DFT code", "energy_above_hull_meV_per_atom": 6, "magnetic_order": "none"}, "notes_on_the_results": {"notes": ["Aligned by the mean electrostatic potential, HSE06's valence-band top lies 0.31 eV below r²SCAN+rVV10's, and its conduction-band bottom 0.07 eV above r²SCAN+rVV10's, whose gap is 2.30 eV with the supercell's settings. These values leave out spin–orbit coupling, which narrows the ground state's gap by 0.19 eV. Unless it is said below, a deep level stays put while those edges move, so its depth changes by that edge's shift.", "The level (−1/−2) isn't settled, since if the localised hole comes out too deep, it comes out too near the valence band. The crossing (−1/−3) doesn't depend on that, and lies 1.59 eV above the valence-band top. At the level (−2/−3) the hole is localised on and around one Te (one with 1 Ag and 2 Mg neighbours), though it is at the point of spreading. Its energy is taken from the orbital that it empties, in the distorted cell with that orbital filled, since r²SCAN would spread it out, and moves with the valence-band top from r²SCAN to HSE06.", "At a charge of −3, its 4 nearest Te (at first 2.62 Å away) move about 0.15 Å inwards. At a charge of −1, with two unpaired electrons and 67% of the atoms' spin on four Te, its 4 nearest Te (at first 2.62 Å away) move about 0.2 Å inwards. At a charge of 0, with one unpaired electron and 65% of the atoms' spin on two Te, its 4 nearest Te (at first 2.62 Å away) move by 0.1 to 0.6 Å inwards, and two Te have formed a bond of 2.86 Å. At a charge of +2, with one unpaired electron and 84% of the atoms' spin on four Te, one Te atom nearby moves 2.7 Å, into the empty site, and then has 3 Te at 2.90 Å. At a charge of −2 the defect has the localised hole. 33% of its orbital is on one Te, with 29% on another Te and 16% in all on two Ag, up to 6.5 Å away. The first Te's 2 bonds to Mg, of 2.67 Å, lengthen by 0.06 Å, and its bond to Ag, of 2.72 Å, lengthens by 0.08 Å.", "At a charge of +1 it or the atoms near it can rearrange, but the best such structure that was found misses being stable by 0.28 eV where it comes nearest: one Te atom nearby moves 3.3 Å, into the empty site, and then has 3 Te at 2.94 to 2.97 Å.", "These energies put the crystal 6 meV per atom above its competing phases of other formulas, which is within the functional's error, so it is taken as level with them, which narrows the chemical potentials' range or fixes them.", "At a charge of 0 the defect can capture an electron from the conduction-band bottom, which frees 1.62 eV. The atoms then move, by 15.2 amu^½ Å in mass-weighted distance, and give 1.15 eV to phonons, so the emission peaks at 0.47 eV. Of that relaxation, 0.09 eV is the correction for the cell's size, mostly for the ions' polarisation beyond it. The motion and its forces are only those within the cell. By the forces that set off that motion, the phonons' mean energy is 15 meV, and so the Huang–Rhys factor is 76. That makes the band 0.31 eV wide at half its height in the cold, and 0.58 eV at 300 K. The two states' parabolas cross 0.05 eV up, which is the classical barrier to capture without light. Any error in HSE06's gap passes into these energies. Stiff modes rule the phonons' mean energy, so the Huang–Rhys factor is a lower bound. By these energies so much of what the capture frees goes to phonons that it would hardly give light, so its peak and width are only for information. In our tests in GaN, this method's emission peaks were 0.15 to 0.9 eV too low.", "At a charge of +3, 0 and −1 at least one starting structure didn't settle, or rearranged the whole cell, and is left out. At a charge of −1 or above, the vacancy's holes can bond the anions around it in many ways. So further starting structures brought those anions together, or moved one towards the empty site. The most promising new structures, if any, were also relaxed in r²SCAN+rVV10, and count where it finds them clearly lower. A still lower one isn't ruled out.", "The closed shell at a charge of +1 came out unstable beside a stable open one, from whose structure it wasn't started. So a lower form or spin of it may have been missed, and its energy and levels aren't settled. With the Fermi level at the conduction-band bottom, Mg on Al's site and a distant vacancy of Mg together cost 1.6 eV less, so there this vacancy may turn into such a pair.", "These numbers aren't settled, and are only for information. The charges that came out stable are +2, 0, −1, −2 and −3. With the Fermi level at the valence-band top, the formation energy came out at 2.36 eV at a charge of +1. Counted from the valence-band top, the runs put the level (+2/0) at 0.24 eV and the level (−1/−2) at 1.24 eV.", "With the Fermi level less than 0.49 eV below the conduction-band bottom its energy is below zero, so it would form until it had pushed the Fermi level back.", "The size correction reaches 2.3 eV, so the energy at a charge of −3 is less sure. The charge −1 is stable by only 0.09 eV, which is within this method's error, so it may not be stable at all. Each charge's spin was chosen at a k-point that splits degenerate levels, and in PBEsol unless another came close there, so a higher one may be the true one. At a charge of +2 it has in effect become Te on Al's site beside a vacancy of Te. No barrier to that change was calculated, so a plain vacancy may persist, with other levels. Only the nearest neighbours are listed, so longer bonds may be left out. HSE06 often makes so wide a gap too narrow, by a few tenths of an eV or, in the widest, by over 2 eV, so levels may lie further from one edge or both than is given, and one just inside the true gap may be missed. The edges' error also passes into the formation energies of charged states, and of those with a shallow or localised carrier."]}, "run_times": {"this_property": ["Our DFT code, r²SCAN single point, 2 runs (8 atoms): 10 s (36 k-points) and 26 s (147 k-points) on 4 vCPUs.", "Our DFT code, r²SCAN single point with band energies, 3 runs (8 atoms): from 5 s (75 k-points, bands at 4 k-points) to 17 s (36 k-points, bands at 39 k-points) on 4 vCPUs (Intel Xeon 6975P-C), summing to 30 s.", "Our DFT code, HSE06 single point with band energies (8 atoms, 75 k-points, bands at 3 k-points): 78 s on 16 vCPUs (AMD EPYC).", "Our DFT code, r²SCAN DFPT Γ-point phonons, permittivity and Born charges with their ground state (8 atoms, 75 k-points, 7×7×7 k-mesh for the density and further k-points of its own for the field's response): 43 s on 16 vCPUs (AMD EPYC).", "pydefect, finite-size charge corrections, 51 runs: 2 to 4 s each on 4 vCPUs (AMD EPYC), summing to 2.0 min.", "Its runs, timed or not, include those on the perfect crystal, and any on an element, but not those behind its hull of competing phases."]}}